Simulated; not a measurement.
{"formula": "Na5Ga3F14", "space_group": "P2_1/c", "property": "Bader charges", "method": {"name": "r²SCAN, with Bader's analysis of the density", "program": "our DFT code", "known_error": "In our tests on over 100 crystals, our DFT code's and VASP's mean charges of an element differed by 0.01 e in the median, and by about 0.3 e at most, in perchlorates, where our DFT code's match a calculation with all the electrons."}, "notes": ["A Bader charge is not an oxidation state: in a salt it's usually smaller, and in an alloy it also counts how the atoms share the space.", "Our own script averages the atoms' charges, and gives any maximum of the density on a bond between two like atoms of a non-metal or metalloid to those atoms.", "The remaining notes are on the crystal's structure and ground state.", "The gap of a halide in r²SCAN is typically 25 to 35% too narrow, by our tests."], "values": {"mean_charges_e": {"Na": 0.92, "Ga": 2.2, "F": -0.8}, "mean_basin_volumes_Å3": {"Na": 8.6, "Ga": 6.4, "F": 14.7}}, "structure": {"cell": {"a": 7.251, "b": 7.177, "c": 12.553, "beta": 124.73}, "sites": [["Na", "2a", 0, 0, 0], ["Na", "4e", 0.0071, 0.2327, 0.7354], ["Na", "4e", 0.4915, 0.691, 0.2498], ["Ga", "2b", 0.5, 0, 0], ["Ga", "2c", 0, 0, 0.5], ["Ga", "2d", 0.5, 0, 0.5], ["F", "4e", 0.105, 0.6564, 0.1426], ["F", "4e", 0.145, 0.2082, 0.6077], ["F", "4e", 0.1855, 0.501, 0.385], ["F", "4e", 0.2587, 0.5789, 0.0064], ["F", "4e", 0.3025, 0.053, 0.3252], ["F", "4e", 0.4589, 0.5671, 0.6296], ["F", "4e", 0.4865, 0.2469, 0.5505]], "relaxed_in": "r²SCAN", "starting_structure": "a measured one from the Crystallography Open Database"}, "ground_state": {"method": "r²SCAN", "program": "our DFT code", "energy_above_hull_meV_per_atom": 2, "magnetic_order": "none"}, "run_times": {"this_property": ["Our DFT code, r²SCAN single point with Bader charges (44 atoms, 72 k-points): 27 s on 16 vCPUs (AMD EPYC)."]}}